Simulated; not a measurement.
{"formula": "BaAgTeF", "space_group": "P4/nmm", "property": "point defect", "of": {"defect": "F on Te's site"}, "method": {"name": "r²SCAN+rVV10 supercell at one k-point, searched from several starting structures in PBEsol, relaxed in VASP, given its energies by single points in our DFT code, corrected for its size, and set against HSE06's band edges", "program": "VASP 6.6.1 for the supercells' structures, with our DFT code for their energies, our DFT code for the band edges and the permittivity, and pydefect 0.10.1 for the correction", "known_error": "This sort of defect wasn't checked systematically, but donors' levels deeper than 0.1 eV were 0.4 eV from measured ones on average, and anion vacancies' 0.6 eV; formation energies were 0.5 eV off for Schottky and Frenkel pairs, nearly all in halides, and a like calculation of neutral oxygen vacancies was 0.8 eV off. All those tests but the oxygen vacancies' had VASP's energies for the supercells, and not our DFT code's. The cells weren't relaxed again in our DFT code, which would usually change the energies only slightly. A capture's relaxation and emission peak are more sensitive to that."}, "notes": ["Charges from +1 to −3 were calculated, in a supercell of 48 atoms whose images lie 10.1 Å apart. There, at one mean-value k-point, away from Γ, VASP relaxed 20 defect structures with PBEsol, and then, with r²SCAN+rVV10, the best at each charge that the defect held. A relaxation stops, often at its first step in the second functional, once it is predicted to gain under 4 meV more in the first or 8 meV in the second, and that gain is counted. One that runs out of steps may have up to 50 meV left. The size correction (after Kumagai and Oba) uses a static permittivity of 12.3 to 13.2 by axis.", "F₂ is taken as no richer than at 1000 K and 1 bar, and all else is at 0 K.", "The remaining notes are on the crystal's structure and ground state.", "r²SCAN+rVV10 puts Cu's and Ag's filled d levels too high, so such a compound's gap is typically 0.6 to 1.1 eV too narrow, and can close.", "With spin–orbit coupling a gap in r²SCAN+rVV10 is usually too narrow, so it needn't be nearer the real one than the gap without."], "caution": "Some of these results are doubtful; see the notes after them.", "structure": {"origin_choice": 2, "cell": {"a": 4.529, "c": 9.544}, "sites": [["Ag", "2a", 0.75, 0.25, 0], ["Ba", "2c", 0.25, 0.25, 0.3538], ["Te", "2c", 0.25, 0.25, 0.8129], ["F", "2b", 0.75, 0.25, 0.5]], "relaxed_in": "r²SCAN+rVV10", "starting_structure": "a calculated one from the Materials Project"}, "values": {"host_band_gap_eV": 2.52, "stable_charges": [1, -1, -2], "further_charges_may_be_stable": true, "transition_levels": [{"charges": "+1/-1", "above_valence_band_eV": 0.82, "below_conduction_band_eV": 1.7}, {"charges": "-1/-2", "above_valence_band_eV": 2.51, "below_conduction_band_eV": 0.01}], "formation_energy_with_fermi_level_at_valence_band_top_eV": {"+1": 1.48, "0": 2.39, "-1": 3.12, "-2": 5.63, "-3": 8.31}, "formation_energy_with_fermi_level_in_mid_gap_eV": 1.86, "growth_for_these_energies": {"favours_the_defect": "most", "chemical_potentials_from_elements_at_0_K_eV": {"F": -4.06, "Te": -0.24}, "in_equilibrium_with": ["elemental Ag", "solid BaF₂ from the Materials Project"]}, "opposite_growth": {"chemical_potentials_from_elements_at_0_K_eV": {"F": -4.42, "Te": -0.06}, "in_equilibrium_with": ["solid BaAg₂Te₂ from the Materials Project", "solid Ba₃Ag₂Te₆ from our own calculations"], "adds_to_formation_energy_eV": 0.54}, "unpaired_electrons": {"+1": 0, "-1": 0, "-2": 1}, "capture_of_a_carrier": {"charge_before": 1, "captures": "electron", "zero_phonon_line_eV": 1.6, "relaxation_energy_eV": 1.06, "mean_phonon_energy_meV": 6, "huang_rhys_factor": 164.9, "classical_barrier_to_nonradiative_capture_eV": 0.07, "emission_peak_if_radiative_eV": null, "emission_width_at_300_K_eV": null}}, "ground_state": {"method": "r²SCAN+rVV10", "program": "our DFT code", "energy_above_hull_meV_per_atom": 0, "magnetic_order": "none"}, "notes_on_the_results": {"notes": ["Aligned by the mean electrostatic potential, HSE06's valence-band top lies 0.31 eV below r²SCAN+rVV10's, and its conduction-band bottom 0.16 eV above r²SCAN+rVV10's, whose gap is 2.05 eV with the supercell's settings. These values leave out spin–orbit coupling, which narrows the ground state's gap by 0.20 eV. Unless it is said below, a deep level stays put while those edges move, so its depth changes by that edge's shift.", "The formation energies and levels are from single points in our DFT code with r²SCAN+rVV10, at the same k-point, on the structures that VASP relaxed: the perfect cell's and the defect's at charges of +1, 0, −1, −2 and −3. The elements' energies are our DFT code's too, as the chemical potentials are. The structures, the spins, the orbitals that decide which states count and the relaxation that follows a capture are VASP's. So are r²SCAN's own gap and band edges above.", "The level (+1/−1) takes more than one electron at once, but there the charge 0 lies 0.09 eV higher, so near that a negative U isn't shown.", "At a charge of +1, it has 4 F at 2.69 to 3.12 Å and 5 Ba at 2.75 to 3.51 Å, where Te had 4 Ag at 2.88 Å and 4 Ba at 3.58 Å (of which 4 Ag are now 4.09 to 4.67 Å away), and lies 1.4 Å off the site. At a charge of −1, it has 4 F at 2.60 to 2.96 Å and 5 Ba at 2.67 to 3.36 Å, where Te had 4 Ag at 2.88 Å and 4 Ba at 3.58 Å (of which 4 Ag are now 3.56 to 4.09 Å away), and lies 1.7 Å off the site, and 2 Ag atoms have moved 0.8 Å towards the defect's site. At a charge of −2, with one unpaired electron and 53% of the atoms' spin on four Ag, it has 4 F at 2.58 to 2.98 Å and 5 Ba at 2.60 to 3.49 Å, where Te had 4 Ag at 2.88 Å and 4 Ba at 3.58 Å (of which 4 Ag are now 3.34 to 4.31 Å away), and lies 1.8 Å off the site, and 2 Ag atoms have moved 1.0 Å towards the defect's site.", "At a charge of +1 the defect can capture an electron from the conduction-band bottom, which frees 1.60 eV. The atoms then move, by 16.6 amu^½ Å in mass-weighted distance, and give 1.06 eV to phonons, so the emission peaks at 0.55 eV. Of that relaxation, 0.17 eV is the correction for the cell's size, mostly for the ions' polarisation beyond it. The motion and its forces are only those within the cell. By the forces that set off that motion, the phonons' mean energy is 6 meV, and so the Huang–Rhys factor is 165. That makes the band 0.19 eV wide at half its height in the cold, and 0.55 eV at 300 K. The two states' parabolas cross 0.07 eV up, which is the classical barrier to capture without light. Any error in HSE06's gap passes into these energies. This capture is at the level (+1/0), 0.92 eV above the valence-band top and 1.60 eV below the conduction-band bottom. That isn't among the levels above, since the state at a charge of 0 misses being stable by 0.09 eV where it comes nearest. In that state, with one unpaired electron, it has 4 F at 2.61 to 3.06 Å and 5 Ba at 2.73 to 3.51 Å, where Te had 4 Ag at 2.88 Å and 4 Ba at 3.58 Å (of which 4 Ag are now 3.70 to 4.12 Å away), and lies 1.6 Å off the site. Stiff modes rule the phonons' mean energy, so the Huang–Rhys factor is a lower bound. By these energies so much of what the capture frees goes to phonons that it would hardly give light, so its peak and width are only for information. In our tests in GaN, this method's emission peaks were 0.15 to 0.9 eV too low.", "That near the conduction-band bottom, and at so high a charge, (−1/−2) may not lie in the gap at all, given the error of the correction for the cell's size.", "At a charge of −3, where it isn't stable, the last carriers may be the band's own, which only so small a cell holds near the defect. The size correction reaches 2.0 eV, so the energy at a charge of −3 is less sure. The level (−1/−2) lies inside r²SCAN's own conduction band, and would leave the gap if it moved with that edge to HSE06's. Only the nearest neighbours are listed, so longer bonds may be left out. HSE06 often makes so wide a gap too narrow, by a few tenths of an eV or, in the widest, by over 2 eV, so levels may lie further from one edge or both than is given, and one just inside the true gap may be missed. The edges' error also passes into the formation energies of charged states, and of those with a shallow or localised carrier."]}, "run_times": {"this_property": ["Our DFT code, r²SCAN single point, 2 runs (8 atoms): 11 s (75 k-points) and 11 s (192 k-points) on 4 vCPUs (AMD EPYC).", "Our DFT code, r²SCAN single point with band energies, 2 runs (8 atoms, 75 k-points): 9 s (bands at 3 k-points) and 17 s (bands at 58 k-points) on 4 vCPUs (AMD EPYC).", "Our DFT code, HSE06 single point with band energies (8 atoms, 75 k-points, bands at 2 k-points): 44 s on 16 vCPUs (AMD EPYC).", "Our DFT code, r²SCAN single point with band energies (8 atoms, 147 k-points, bands at 4 k-points): 9 s on 4 vCPUs (AMD EPYC).", "Our DFT code, r²SCAN DFPT Γ-point phonons, permittivity and Born charges with their ground state (8 atoms, 72 k-points, further k-points of its own for the field's response): 36 s on 16 vCPUs (AMD EPYC).", "pydefect, finite-size charge corrections, 23 runs: 2 to 3 s each on 4 vCPUs, summing to 54 s.", "Our DFT code, r²SCAN+rVV10 single point, 6 runs (48 atoms, 1 k-point): from 29 s to 70 s (spin-polarised, charged cell) on 4 vCPUs (Intel Xeon), summing to 4.5 min.", "Our DFT code, r²SCAN+rVV10 single point with band energies (8 atoms, 147 k-points, bands at 4 k-points): 12 s on 4 vCPUs (Intel Xeon).", "Its runs, timed or not, include those on the perfect crystal, and any on an element, but not those behind its hull of competing phases."]}}